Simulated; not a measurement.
{"formula": "BaGaAl", "space_group": "Cm", "property": "Bader charges", "method": {"name": "r²SCAN, with Bader's analysis of the density", "program": "our DFT code", "known_error": "In our tests on over 100 crystals, our DFT code's and VASP's mean charges of an element differed by 0.01 e in the median, and by about 0.3 e at most, in perchlorates, where our DFT code's match a calculation with all the electrons."}, "notes": ["Sites are numbered by element in the order of the structure's list, and are given only where an element's atoms differ by 0.05 e or more.", "A Bader charge is not an oxidation state: in a salt it's usually smaller, and in an alloy it also counts how the atoms share the space.", "Our own script averages the atoms' charges, and gives any maximum of the density on a bond between two like atoms of a non-metal or metalloid to those atoms.", "Electrons between the atoms, as in an electride, count as an atom's unless the density has a maximum there."], "caution": "The crystal's structure or ground state is in some doubt; see the notes after the results.", "structure": {"cell": {"a": 11.812, "b": 4.387, "c": 8.013, "beta": 125.86}, "sites": [["Ba", "2a", 0, 0, 0], ["Ba", "2a", 0.1216, 0, 0.6733], ["Ga", "2a", 0.3472, 0, 0.511], ["Ga", "2a", 0.4302, 0, 0.2669], ["Al", "2a", 0.6978, 0, 0.4118], ["Al", "2a", 0.7833, 0, 0.1701]], "relaxed_in": "r²SCAN", "starting_structure": "a calculated one from the Alexandria database"}, "values": {"mean_charges_e": {"Ba": 1.13, "Ga": -1.26, "Al": 0.13}, "charges_of_unlike_sites_e": {"Ga1": -1.11, "Ga2": -1.41, "Al1": 0.23, "Al2": 0.04}, "mean_basin_volumes_Å3": {"Ba": 30.1, "Ga": 31.0, "Al": 23.1}}, "ground_state": {"method": "r²SCAN", "program": "our DFT code", "energy_above_hull_meV_per_atom": 29, "magnetic_order": "none"}, "notes_on_the_results": {"notes": ["The remaining notes are on the crystal's structure and ground state.", "The crystal lies 29 meV per atom above another structure of this formula, one from Alexandria in space group P4/nmm."]}, "run_times": {"this_property": ["Our DFT code, r²SCAN single point with Bader charges (6 atoms, 540 k-points): 43 s on 4 vCPUs (Intel Xeon)."]}}